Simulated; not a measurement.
{"formula": "CePd2Si", "space_group": "Pnma", "property": "Bader charges", "method": {"name": "r²SCAN, with Bader's analysis of the density", "program": "our DFT code", "known_error": "In our tests on over 100 crystals, our DFT code's and VASP's mean charges of an element differed by 0.01 e in the median, and by about 0.3 e at most, in perchlorates, where our DFT code's match a calculation with all the electrons."}, "notes": ["A Bader charge is not an oxidation state: in a salt it's usually smaller, and in an alloy it also counts how the atoms share the space.", "Our own script averages the atoms' charges, and gives any maximum of the density on a bond between two like atoms of a non-metal or metalloid to those atoms.", "Electrons between the atoms, as in an electride, count as an atom's unless the density has a maximum there.", "The remaining notes are on the crystal's structure and ground state.", "r²SCAN leaves the 4f electron of trivalent Ce at the Fermi level, which can make an insulator a metal. A partly filled 4f shell has several states in r²SCAN, and a calculation can end in one that is up to 0.1 eV per atom above the lowest.", "r²SCAN can give a metal moments that are too large, or that the real one lacks, and can choose the wrong order."], "caution": "The crystal's structure or ground state is in some doubt; see the notes after the results.", "structure": {"cell": {"a": 7.673, "b": 6.84, "c": 5.704}, "sites": [["Ce", "4c", 0.0358, 0.25, 0.1506], ["Pd", "8d", 0.1718, 0.0511, 0.593], ["Si", "4c", 0.3736, 0.25, 0.8461]], "relaxed_in": "r²SCAN", "starting_structure": "a calculated one from the Materials Project"}, "values": {"mean_charges_e": {"Ce": 1.53, "Pd": -0.76, "Si": -0.01}, "mean_basin_volumes_Å3": {"Ce": 19.8, "Pd": 19.7, "Si": 15.5}}, "ground_state": {"method": "r²SCAN", "program": "our DFT code", "energy_above_hull_meV_per_atom": 0, "magnetic_order": "antiferromagnetic", "kind_of_order_is_decided_in_this_method": false}, "notes_on_the_results": {"notes": ["The remaining notes are on the crystal's structure and ground state.", "The magnetic order is undecided, since the lowest states are too close to rank with confidence."]}, "run_times": {"this_property": ["Our DFT code, r²SCAN single point with Bader charges, with its SCF unconverged (32 atoms, 168 k-points, spin-polarised): 11 min on 16 vCPUs (AMD EPYC).", "Our DFT code, r²SCAN single point with Bader charges (32 atoms, 168 k-points, spin-polarised): 41 min on 32 vCPUs (AMD EPYC).", "Together these used 25 vCPU-hours."]}}